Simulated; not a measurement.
{"formula": "VP4", "space_group": "C2/m", "property": "magnetic ground state among collinear orders", "method": {"name": "r²SCAN", "program": "dft", "known_error": "On metals of V to Ni other than oxides and halides in our tests, it told rightly whether a magnet has a net moment or is an antiferromagnet in 82 of 96, made strong magnets' net moments 14% too large on average, and gave moments to 13 of 22 that have no magnetic order. Its competing phases and elements may have used any of our builds. Put on one zero, their energies agreed within 0.13 meV per atom in nine of ten, but about one magnetic run in fifty ended in another state."}, "notes": ["The moments are spins alone, and a site's is that within a sphere whose radius is about 0.4 of its atom's shortest bond.", "A label such as P2 counts that element's sites, in the structure's order.", "Plain r²SCAN's moments in the antiferromagnetic metals that we tested were about right where the measured ones are large, but 1 to 2 μB too high where those are about 2 μB or less. Plain r²SCAN also gives moments, small or large, to many metals that have no magnetic order."], "caution": "Some of these results are doubtful; see the notes after them.", "structure": {"cell": {"a": 9.983, "b": 3.293, "c": 5.127, "beta": 108.56}, "sites": [["V", "2a", 0, 0, 0], ["P", "4i", 0.2278, 0, 0.341], ["P", "4i", 0.4359, 0, 0.2773]], "relaxed_in": "r²SCAN", "starting_structure": "a guess, made by putting other elements into another crystal's structure, and relaxing or resizing it with learned potentials"}, "values": {"magnetic_order": "antiferromagnetic", "kind_of_order_is_decided_in_this_method": true, "net_moment_μB_per_formula_unit": 0.0, "site_moments_μB": {"V": [0.97, -0.97], "P2": [0.04, -0.04]}, "list_of_orders": [{"order": "the ground state's order (spins opposed in none of the V–V pairs at 3.26 Å, all at 5.14 Å and all at 5.26 Å)", "energy_meV_per_magnetic_atom": -13.2}, {"order": "spins opposed in none of the V–V pairs at 3.26 Å, none at 5.14 Å and all at 5.26 Å", "energy_meV_per_magnetic_atom": -8.9}, {"order": "spins opposed in none of the V–V pairs at 3.26 Å, half at 5.14 Å and all at 5.26 Å", "energy_meV_per_magnetic_atom": -8.5}, {"order": "parallel spins", "energy_meV_per_magnetic_atom": 0}, {"order": "spins opposed in all of the V–V pairs at 3.26 Å, all at 5.14 Å and half at 5.26 Å", "energy_meV_per_magnetic_atom": 23}]}, "ground_state": {"method": "r²SCAN", "program": "dft", "energy_above_hull_meV_per_atom": 50}, "notes_on_the_results": {"notes": ["By their coarse meshes of k-points, the list's energies can be several meV off.", "The crystal lies 50 meV per atom above another structure of this formula, a measured one (COD 1536132) in space group C2/c.", "Spins are parallel out to 3.29 Å, and opposed in all of the V–V pairs at 5.13 Å and in all at 5.26 Å.", "This is the lowest state found from nine collinear starts. The list's distances and energies, per V, are from rougher runs with fewer k-points, on the structure relaxed from parallel spins. With the two compared states relaxed and with the full k-points, this state lies 13.7 meV per V below parallel spins. The list leaves out further states, from +3.0 up."]}}